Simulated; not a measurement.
{"formula": "Sr6YRh(BO3)6", "space_group": "R-3", "property": "elastic stiffness", "method": {"name": "r²SCAN, from the stresses under strains of about 1% with the atoms relaxed, at 0 K", "program": "dft", "known_error": "In our tests of r²SCAN on semiconductors and insulators without moments, the bulk modulus was typically 6% from the measured one (167 crystals), and the shear modulus 4%, mostly too high (57)."}, "notes": ["The constants are the independent ones, in Voigt's notation, with x along a and y in the plane of a and b.", "The first three moduli are a polycrystal's, as Hill's means of Reuss's and Voigt's bounds, and they give the sound speeds and the Debye temperature. The hydrostatic bulk modulus is a single crystal's, in the limit of zero pressure. The minimum conductivity is Cahill's estimate of what vibrations alone would carry in the same solid fully disordered, at high temperature, and isn't the crystal's.", "An elastically stable crystal can still have unstable vibrations.", "The remaining notes are on the crystal's structure and ground state.", "In our tests on compounds of Rh, Ir, Pd, Pt or Au with oxygen or a halogen, the gap in r²SCAN was typically 30 to 50% narrower than HSE06's, which may itself be too wide."], "structure": {"cell": {"a": 12.231, "c": 9.116}, "sites": [["Sr", "18f", 0.0427, 0.4708, 0.3034], ["Y", "3a", 0, 0, 0], ["Rh", "3b", 0, 0, 0.5], ["B", "18f", 0.0562, 0.1928, 0.2408], ["O", "18f", 0.0071, 0.2631, 0.1873], ["O", "18f", 0.0322, 0.8726, 0.1534], ["O", "18f", 0.0419, 0.1631, 0.3895]], "relaxed_in": "r²SCAN", "starting_structure": "a calculated one from the Materials Cloud three-dimensional crystals database, as copied in the data set Massive Atomic Diversity"}, "values": {"bulk_modulus_GPa": 92.1, "shear_modulus_GPa": 48.3, "young_modulus_GPa": 123, "poisson_ratio": 0.28, "elastically_stable": true, "elastic_constants_GPa": {"C11": 139, "C12": 51.0, "C13": 66.5, "C33": 203, "C44": 51.2, "C14": 0.1, "C15": 6.2}, "density_g_per_cm3": 4.51, "hydrostatic_bulk_modulus_GPa": 90.0, "bulk_modulus_bounds_GPa": [90.0, 94.3], "shear_modulus_bounds_GPa": [47.5, 49.0], "universal_anisotropy_index": 0.21, "bulk_over_shear_modulus": 1.91, "young_moduli_along_x_y_z_GPa": [109, 109, 156], "linear_compressibilities_along_x_y_z_per_TPa": [4.6, 4.6, 1.91], "longitudinal_sound_speed_km_per_s": 5.89, "transverse_sound_speed_km_per_s": 3.27, "mean_sound_speed_km_per_s": 3.64, "debye_temperature_K": 470, "minimum_lattice_thermal_conductivity_W_per_m_K": 1.3}, "ground_state": {"method": "r²SCAN", "program": "dft", "energy_above_hull_meV_per_atom": 0, "magnetic_order": "none"}, "run_times": {"this_property": ["r²SCAN relaxation in a fixed cell for the elastic constants, 5 runs (32 atoms, 4×4×4 k-mesh): from 9 s (1 step) to 39 s (5 steps) on 16 vCPUs (AMD EPYC), summing to 2.6 min."]}}